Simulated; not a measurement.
{"step": "Si2Cl6* → 2 SiCl3*", "covered_by": "(Cp)*, 5 in the cell, or 3.0 a nm²", "abbreviations": {"Cp": "cyclopentadienyl, C5H5"}, "face": "tetragonal MoSi₂(112)", "about": "Part of a network of reactions for the thermal atomic layer deposition of MoSi2 on itself. The slab was cut from the crystal at rev-vdW-DF2's lattice (a = 3.215, c = 7.867 Å), and is 8.3 Å thick, with its lowest 57% of atoms held and Si outermost. In rev-vdW-DF2 it had the lowest surface energy of 19 endings of 9 low-index faces that aren't polar, each in its smallest cell, at chemical potentials midway between those of the film's equilibria with its two neighbouring solids. In rev-vdW-DF2's tests of this slab with Cl, CO and an adatom, a finer k-mesh than the energies' moved an energy of adsorption by up to 0.02 eV (1.8%), a wider cell (where the site was the same) by 0.03 eV (2.3%), and more held layers by 0.09 eV (7.4%), where the percentages are of those energies' mean size. Its outer atoms shift off their symmetric places, in patterns that lie within 0.02 eV a cell of one another. The film is taken to be this form of the crystal, though it may grow in another, or be amorphous.", "method": "Plane-wave PAW DFT in our DFT code. rev-vdW-DF2 made the structures and vibrations, from starts that learned potentials proposed, and r²SCAN+rVV10, optB88-vdW and RPBE are single points on those structures. optB88-vdW is close kin to rev-vdW-DF2, so their agreement shows little. RPBE has no dispersion, so it binds large fragments too weakly, to the slab and to each other. A star marks what is adsorbed. Energies are electronic, with no zero-point energy unless they say so. PET-MAD ran with D3 dispersion. The slab is Mo32Si80, with its lowest 64 atoms held, in a cell of 1.65 nm² by 30 Å, with a dipole correction. Its k-mesh is 2×2 shifted for structures and 2×2 shifted for energies, which are extrapolated from a Gaussian smearing of 0.2 eV. Each energy had a search for lower electronic states. rev-vdW-DF2's also tested for a magnet, and the other methods have spin only where it found one. In a bond or a structure the slab's atoms are marked (s) and the layer's (l), and z is from the slab's highest atom under the layer alone. Atoms count as bonded within 1.22 times the sum of their covalent radii plus 0.1 Å, and hollows of different stacking aren't told apart. Wavenumbers are with the slab held still, so by the reduced mass the stretch of a bond to one of its atoms is too low, by up to about half where that atom is much the lighter. The layer is held still too, so the stretch of a heavy atom's bond to one of its light atoms can be several times too low. The layer's copies are spectators, and whatever the equation names is added to them. Every structure has that same count, which stay whole on the slab but are arranged anew, and its energy is taken against the layer alone, as its own search arranged it, which needn't be the lowest way. What is added can squeeze the spectators into the rest of a small cell, which can cost more than on a wide face at this coverage. Only a metal atom that is added, bare or in a complex, may bond to spectators, and not if one of its ligands is their like. Any other bond to one counts as another species, and so as another step. Whether such a layer would form, or last at a process's temperature, isn't tested here. Each reactant and product is at its lowest found, in a cell of its own with the whole layer. But Si2Cl6* was sought by landing the free molecule, so a lower form may lie behind a barrier. A path may pass through such a form, and the values still count from the given one.", "the_layer_alone_in_rev-vdW-DF2": {"copies_by_their_bonds": {"C to 1 Si": 5}}, "search": "The learned potential PET-MAD began 18 scans and 40 guesses with the bonds half made, tried tops in 32 further arrangements of the spectators, and refined the lowest. DFT tried 1 of its lowest paths, and a lower one may exist. Moves between sites, of the spectators too, are taken to be faster than the step.", "known_errors": ["Against 15 barriers of small molecules on Ru, Rh, Ir and NiAl, derived from measurements (three are those of functionals that match molecular beams, one of them RPBE), the mean absolute error was 0.41 eV (46% of the mean size) in rev-vdW-DF2, 0.50 (55%) in r²SCAN+rVV10, 0.35 (39%) in optB88-vdW and 0.16 (18%) in RPBE. On average rev-vdW-DF2 put the 7 from the gas 0.56 eV (77%) too low, the 5 splittings on the surface 0.29 eV (31%) too low and the 3 recombinations 0.28 eV (22%) too high. In rev-vdW-DF2, 29 differences between them of over 0.2 eV (0.87 on average) were 58% off, and 86% had the right sign. So rev-vdW-DF2 missed our pass mark (0.2 eV and 25%, with differences under 50% off and 85% right in sign). RPBE met it. Trends between faces are barely tested. No measured case had a halogen, a precursor or a large ligand, or was on Mo or a silicide.", "That check is of clean faces. Among spectators only two values were checked, water's binding among O on Ru and CO's barrier to burning among O on Rh (with 0.44 of a layer, against the measured 0.5), and the mean absolute error was 0.18 eV (20% of the mean size) in rev-vdW-DF2, 0.33 (37%) in r²SCAN+rVV10, 0.18 (21%) in optB88-vdW and 0.27 (30%) in RPBE. These are too few for a pass.", "A lower arrangement may exist. A fragment that is no step's reactant has seldom had such a start.", "Of 161 random states and tops on covered faces, a search twice as long from another seed found one lower by over 0.1 eV for 29 (18%), by 1.12 eV at most, and only a higher one for 25. It found one for 1 of the 2 that had none.", "In 14 random cases with no spin in the narrower cells, VASP's r²SCAN+rVV10 gave the saddles' heights over their two ends within 0.008 eV of this program's on average (1.0% of their mean size), and 0.04 eV at worst."], "outcome": "The top is a saddle that was converged on DFT's forces, with a negative curvature along its mode. DFT relaxations from its two sides gave the structures before and after it. Those could stop at 0.05 eV/Å, so either may be a shelf and no true minimum. It's the highest point of a path of several stages, not all of which DFT followed.", "top_above_the_reactants_eV": {"covered": {"rev-vdW-DF2": 1.98, "r²SCAN+rVV10": 2.38, "optB88-vdW": 1.9, "RPBE": 3.58, "range": "1.68 eV, 68% of their mean size (0.48 eV without RPBE)"}}, "top_above_the_free_molecule_eV": {"covered": {"rev-vdW-DF2": 1.37, "r²SCAN+rVV10": 1.75, "optB88-vdW": 1.04, "RPBE": 4.01, "range": "2.97 eV, 145% of their mean size (0.71 eV without RPBE)", "signs": "agree"}}, "rates": {"about": "By transition-state theory, at kT/h over the highest in free energy of the top and the two sides, with no tunnelling, diffusion or count of equivalent paths. Where two fragments meet, a constant is per site, and is to be multiplied by both coverages. The adsorbate's atoms vibrate harmonically on a rigid slab, with imaginary modes and those under 50 cm⁻¹ raised to that, which understates the entropy of what is loosely bound. They leave out the layer's own vibrations and the entropy of its arrangements. The products apart have no energy here, so no rise to them is counted.", "°C": [200, 300, 400], "forward": {"rev-vdW-DF2_zero_point_change_to_the_top_eV": -0.05, "rev-vdW-DF2_prefactor_over_the_top_at_300_°C_per_s": "5.6e+11", "log10_rate_constant_per_s": {"rev-vdW-DF2": [-8.9, -5.3, -2.7], "r²SCAN+rVV10": [-13.2, -8.8, -5.7], "optB88-vdW": [-8.0, -4.5, -2.1], "RPBE": [-26.0, -19.4, -14.7], "range": [18.0, 14.9, 12.6], "range_without_RPBE": [5.2, 4.3, 3.6]}}, "from_the_gas": {"about": "Of an ideal gas that is trapped at every collision, and then either leaves or takes this step, on 15 sites a nm². It assumes a free way to where the path begins, which may be a ready hole in the layer, so the real chance may be orders of magnitude lower.", "collisions_per_site_and_s_at_10_Pa": [4900.0, 4500.0, 4100.0], "log10_chance_per_collision_if_the_way_in_is_free": {"rev-vdW-DF2": [-20.0, -17.3, -15.3], "r²SCAN+rVV10": [-24.0, -20.6, -18.2], "optB88-vdW": [-16.5, -14.4, -12.9], "RPBE": [-48.1, -40.5, -35.1], "range": [31.6, 26.1, 22.2], "range_without_RPBE": [7.5, 6.2, 5.3]}}}, "in_rev-vdW-DF2": {"apart": {"Si2Cl6*": "no bond to the slab"}, "along_the_path": {"before": {"eV_against_the_top_on_the_structures_mesh": -0.09, "parting_Si2–Si5_Å": 2.48, "bonded": "Cl to 1 Si; Si to 1 Si"}, "top": {"eV_against_the_top_on_the_structures_mesh": 0.0, "parting_Si2–Si5_Å": 2.85, "bonded": "Cl to 1 Si; Si to 1 Si"}, "after": {"eV_against_the_top_on_the_structures_mesh": -0.58, "parting_Si2–Si5_Å": 5.12, "bonded": "Cl to 1 Si; Si to 1 Si"}}, "at_the_top": {"bonds_to_the_slab_Å": {"Cl3–Si(s)": [2.18], "Si5–Si(s)": [2.44]}, "own_bonds_Å": {"Cl1–Si2": 2.13, "Si2–Cl3": 2.7, "Si2–Cl4": 2.12, "Si2–Si5": 2.85, "Si5–Cl6": 2.1, "Si2–Cl7": 2.59, "Si5–Cl7": 2.17, "Si5–Cl8": 2.08}, "bader_charge_e": -1.05, "bader_charges_e": {"Cl1": -0.72, "Si2": 1.46, "Cl3": -0.7, "Cl4": -0.71, "Si5": 1.76, "Cl6": -0.73, "Cl7": -0.67, "Cl8": -0.73}, "work_function_eV": {"the_layer_alone": 4.54, "with_it": 5.12}, "wavenumbers_cm-1": "46i 49 55 62 66 76 87 89 98 110 118 132 142 173 182 200 206 258 272 428 438 444 465 506", "to_the_nearest_spectators_Å": ["Cl6–H(l) 2.23", "Cl1–H(l) 2.39", "Cl1–H(l) 2.77"], "structure_Å": "Cl1 0.00 0.00 3.79; Si2 -1.69 -1.18 3.25; Cl3 -0.91 -3.49 2.09; Cl4 -1.81 -2.40 4.98; Si5 -4.30 -0.34 2.46; Cl6 -6.14 0.58 2.87; Cl7 -3.39 0.51 4.24; Cl8 -4.70 -2.34 2.86; Si(s) -0.80 -3.61 -0.08; Si(s) -4.18 -0.18 0.03; H(l) -7.58 1.88 1.77; H(l) 1.44 -1.13 2.26; H(l) -1.16 1.59 1.85"}}, "notes": ["Some of the clean face's values are from a cell of another width.", "The clean face's top is no saddle.", "Past the top further bonds part, to give SiCl3* + SiCl2* + Cl*, so the path doesn't end at the equation's products.", "In RPBE the reactant lies above the free molecule at this structure, so barriers and rates from that state mean little there."], "notes_on_the_results": {"doubts": ["The top, with the layer, moves an atom of the slab by about 0.82 Å, so it doesn't simply lie on the face as that was cut."]}, "run_times": ["a search for a fragment's layers with the learned potential PET-MAD (212 atoms): 7,600 s on 16 vCPUs (AMD EPYC).", "anneals by molecular dynamics, and relaxations with a learned potential, and not DFT (162 atoms): 131 s on one shared H100.", "relaxations with a learned potential, and not DFT (162 atoms): 3 s on one shared H100.", "rev-vdW-DF2 relaxation of a slab in our DFT code, 5 runs (162 atoms): 336 to 548 s each on 16 vCPUs (AMD EPYC).", "rev-vdW-DF2 single point on a slab in our DFT code, with a search for lower electronic states, 4 runs (162 to 170 atoms): 126 to 1,001 s each on 16 vCPUs (Intel Xeon).", "a search for a fragment's poses with the learned potential PET-MAD (120 atoms): 994 s on 16 vCPUs (Intel Xeon).", "a search for a step's saddles with the learned potential PET-MAD, 2 runs (120 to 170 atoms): 3,773 to 6,114 s each on 16 vCPUs (Intel Xeon).", "a search for a fragment's poses among spectators with the learned potential PET-MAD (170 atoms): 1,390 s on 16 vCPUs (Intel Xeon).", "rev-vdW-DF2 search for a saddle and its ends in our DFT code, with the learned potential PET-MAD choosing the steps (170 atoms): 2,550 s on 16 vCPUs (Intel Xeon).", "r²SCAN+rVV10 single point on a slab in our DFT code, with a search for lower electronic states, 2 runs (162 to 170 atoms): 130 to 134 s each on 16 vCPUs (AMD EPYC).", "optB88-vdW single point on a slab in our DFT code, with a search for lower electronic states, 2 runs (162 to 170 atoms): 60 to 120 s each on 16 vCPUs (AMD EPYC, Intel Xeon).", "RPBE single point on a slab in our DFT code, with a search for lower electronic states, 2 runs (162 to 170 atoms): 34 to 39 s each on 16 vCPUs (AMD EPYC).", "rev-vdW-DF2 force constants of an adsorbate by finite differences in our DFT code, 2 runs (170 atoms): 925 to 1,026 s each on 16 vCPUs (Intel Xeon)."]}